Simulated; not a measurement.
{"formula": "Ca2SiS4", "space_group": "Pnma", "property": "lattice thermal conductivity", "of": {"temperature_K": 600}, "method": {"name": "the phonons' Boltzmann equation with three-phonon, four-phonon and isotope scattering, and wave-like tunnelling between branches, on forces from r²SCAN", "program": "The DFT code, phono3py 4.13 and FourPhonon 1.3, with our own scripts for the force constants", "known_error": "In our test of r²SCAN near 300 K on 44 crystals that are bonded in three dimensions, it lay typically 13% above single crystals' measured values and 50% above polycrystals', and one in ten was off by a factor of 2."}, "notes": ["The crystal is taken as perfectly ordered, and any mixing of its elements on one kind of site, as in a solid solution, would usually lower the conductivity, and greatly if their masses differ widely.", "The conductivity is a mean over directions, for the perfect lattice as it is at 0 K, whether or not that survives to this temperature.", "The force constants were fitted to the forces in 50 randomly displaced supercells, with Born charges found by perturbation theory with r²SCAN.", "The strongest bonds set the cubic forces' share, which says little of a loosely held atom.", "The carriers' medians are weighted by the heat that each mode carries, and that of the free path needn't be the product of the other two. These medians follow whichever modes still carry the heat, so more scattering can raise them.", "Branches are counted from the lowest at each wavevector.", "The phonons' mesh has 189 wavevectors, and a listed mode's share of the heat is that of all its equivalent wavevectors together. The modes nearest Γ also stand for the longer waves that the mesh misses, so their shares, and those of the lowest frequencies, depend on the mesh.", "Tunnelling between branches is in the conductivity, and is left out of the shares of the heat and of the medians.", "The grains' walls are taken to scatter every phonon. The values by axis within one grain have the bulk crystal's tunnelling.", "An element's sites are numbered in the order in which the structure lists them.", "Wavevectors q are in the reciprocal axes of the conventional cell.", "The remaining notes are on the crystal's structure and ground state.", "The gap in r²SCAN is typically 20 to 30% too narrow, by our tests."], "caution": "The crystal's structure or ground state is in some doubt; see the notes after the results.", "structure": {"cell": {"a": 13.585, "b": 8.19, "c": 6.218}, "sites": [["Ca", "4a", 0, 0, 0], ["Ca", "4c", 0.227, 0.25, 0.4828], ["Si", "4c", 0.4067, 0.25, 0.9055], ["S", "4c", 0.0532, 0.25, 0.7223], ["S", "4c", 0.4074, 0.25, 0.2455], ["S", "8d", 0.167, 0.5438, 0.2688]], "relaxed_in": "r²SCAN", "starting_structure": "a calculated one from the Materials Project"}, "values": {"conductivity_W_per_m_K": 2.0, "conductivity_by_axis_W_per_m_K": {"a": 1.4, "b": 1.9, "c": 2.7}, "isotopically_pure_conductivity_W_per_m_K": 2.0, "conductivity_in_100_nm_grains_W_per_m_K": 1.7, "conductivity_by_axis_within_one_100_nm_grain_W_per_m_K": {"a": 1.1, "b": 1.6, "c": 2.3}, "frequency_below_which_heat_is_carried_in_100_nm_grains_cm-1": {"50%": 61, "90%": 166}, "percent_of_heat_by_the_lowest_three_branches_in_100_nm_grains": 48, "lattice_thermal_diffusivity_mm2_per_s": 1.3, "isochoric_heat_capacity_MJ_per_m3_K": 1.62, "heat_carriers": {"median_free_path_nm": 17, "median_speed_km_per_s": 2.6, "median_lifetime_ps": 5.8, "percent_of_heat_capacity_that_carries_half_the_heat": 0.94}, "frequency_below_which_heat_is_carried_cm-1": {"50%": 51, "90%": 151}, "percent_of_heat_by_frequency_cm-1": {"0 to 25": 12, "25 to 50": 36, "50 to 75": 18, "75 to 100": 12, "100 to 125": 6, "125 to 150": 5, "150 to 175": 3, "175 to 200": 2, "200 to 225": 1, "over 225": 4}, "percent_of_heat_by_branch": {"1": 20, "2": 22, "3": 16, "4": 5, "5": 3, "6": 2, "7 to 84": 34}, "modes_that_carry_the_most_heat": [{"branch": 3, "at": "q = (0, 0, 1/9)", "equivalent_wavevectors": 2, "frequency_cm-1": 38, "speed_km_per_s": 6.3, "lifetime_ps": 21, "percent_of_heat": 5.0}, {"branch": 2, "at": "q = (1/3, 1/7, 1/9)", "equivalent_wavevectors": 8, "frequency_cm-1": 36, "speed_km_per_s": 2.9, "lifetime_ps": 16, "percent_of_heat": 3.0}, {"branch": 1, "at": "q = (0, 1/7, 0)", "equivalent_wavevectors": 2, "frequency_cm-1": 16, "speed_km_per_s": 2.8, "lifetime_ps": 62, "percent_of_heat": 2.8}, {"branch": 2, "at": "q = (0, 1/7, 1/9)", "equivalent_wavevectors": 4, "frequency_cm-1": 26, "speed_km_per_s": 3.1, "lifetime_ps": 26, "percent_of_heat": 2.7}, {"branch": 2, "at": "q = (1/3, 0, 1/9)", "equivalent_wavevectors": 4, "frequency_cm-1": 30, "speed_km_per_s": 2.8, "lifetime_ps": 22, "percent_of_heat": 2.4}, {"branch": 3, "at": "q = (0, 1/7, 0)", "equivalent_wavevectors": 2, "frequency_cm-1": 32, "speed_km_per_s": 5.3, "lifetime_ps": 14, "percent_of_heat": 2.3}, {"branch": 3, "at": "q = (0, 1/7, 1/9)", "equivalent_wavevectors": 4, "frequency_cm-1": 50, "speed_km_per_s": 5.8, "lifetime_ps": 5.8, "percent_of_heat": 2.2}, {"branch": 1, "at": "q = (1/3, 0, 0)", "equivalent_wavevectors": 2, "frequency_cm-1": 22, "speed_km_per_s": 2.6, "lifetime_ps": 29, "percent_of_heat": 1.9}], "heat_capacity_weighted_anharmonic_linewidth_percent_of_frequency": 3.2, "cubic_forces_at_classical_thermal_displacements_percent_of_harmonic": 25, "four_phonon_percent_of_heat_carrying_phonons_scattering": 14, "tunnelling_percent_of_conductivity": 20}, "ground_state": {"method": "r²SCAN", "program": "dft", "energy_above_hull_meV_per_atom": 0, "magnetic_order": "none"}, "notes_on_the_results": {"notes": ["The conductivity would be 14% higher without four-phonon scattering, and unchanged in the relaxation-time approximation.", "Our own correction for the longest sound waves, which phono3py's mesh samples poorly, gives 11% of the conductivity.", "Tunnelling isn't calculated again for the mean values without four-phonon scattering, with one isotope of each element and in grains, but is held at 0.40 W/(m K).", "By the fitted force constants, the lowest optical mode at Γ is 48 cm⁻¹, with 51% of its kinetic energy on S (32% on S1 and 13% on S3) and 43% on Ca (40% on Ca1); and the lowest mode of the waves that double the cell, at q = (1/2, 0, 0), is 33 cm⁻¹, moving the atoms mostly along b, with 54% of its kinetic energy on S (23% on S3 and 18% on S1), 35% on Ca (20% on Ca1 and 14% on Ca2) and 11% on Si. Under 40 cm⁻¹ the fit can be off by tens of cm⁻¹, and can hide a weak instability.", "A separate calculation of its harmonic spectrum, by frozen waves, found no imaginary mode at its own wavevectors.", "The remaining notes are on the crystal's structure and ground state.", "Learned potentials relaxed some other structures of this formula and put them higher, and DFT didn't calculate them, so one may still be lower."]}, "run_times": {"this_property": ["Drawing of randomly displaced supercells: 2 s on 4 vCPUs (AMD EPYC).", "r²SCAN single point, 54 runs: from 14 s (84 atoms, 3 k-points) to 81 s (140 atoms, 2×2×2 k-mesh) on 16 vCPUs (AMD EPYC), summing to 24 min.", "r²SCAN DFPT permittivity and Born charges with their ground state (28 atoms, 18 k-points, further k-points of its own for the field's response): 26 s on 16 vCPUs (AMD EPYC).", "phono3py and FourPhonon, phonon Boltzmann transport with three-phonon scattering and randomly sampled four-phonon processes, after a fit of force constants to given forces (28 atoms, 189 three-phonon q-points): 5.0 min on 16 vCPUs (Intel Xeon).", "Together these used 7.7 vCPU-hours."]}}